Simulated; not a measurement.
{"material": "TiAl(101) on YAlO₃(100) (orthorhombic perovskite structure)", "family": "metal films on oxides and halides", "design": {"metal": "TiAl(101)", "substrate": "YAlO3(100)"}, "interface": "TiAl(101) on YAlO₃(100) (orthorhombic perovskite structure)", "metal_structure": "L1₀", "model": "A clean film on a clean face, at 0 K. It is strained to a common cell with at least six of its atoms to a layer, and never to a smaller one or a multiple of that, even where the two lattices match, so it usually meets the face at many different sites. The work of adhesion is the work to part them, or twice the metal's surface energy if that is less. The contact angle follows from it by the Young–Dupré equation.", "method": "r²SCAN+rVV10 with PAW at 450 eV, in the DFT code. The learned potential PET-MAD searched for the face's reconstruction and the film's placing, and DFT relaxed the lowest that it found, with the ceramic's lower half held and the film's outer layers rigid. There is no dipole correction. Each material's crystal and surface energy, and an insulator's band edges, were calculated once beforehand, and aren't among this design's timed runs.", "check_against_measurements": {"summary": "The work of adhesion was compared with published wetting, mostly read at second hand (Harding 1970, Ogino 1973, Li 1992, Gladkikh 2015, and others). Nearly all is of liquid drops, whose works were divided by 0.78, the median ratio of the liquids' measured tensions to the calculated surface energies. On 46 pairs, changes were 0.73 J/m² off, against 0.84 for predicting none, but changes of substrate alone were no better than predicting none, and Fe, Co and Ni on silica came out about 1 J/m² too low. So the least change is supported only for a change of metal. A single contact angle, fitted to all pairs, does better, at 0.60. Pairs that reacted in the laboratory were left out, though some are allowed here, such as Ti on MgO. The angle was not scored, and the height and the barrier are unchecked. Three pairs that were found later, on Y₂O₃ and BaTiO₃, were missed by 0.4 to 0.6 J/m², and leave those figures nearly as they are. Only 16 of the listed crystals were compared, so the rest are unchecked, as are films of Sb, Bi and compounds.", "properties": {"work of adhesion": {"bar": "missed, with an error in a change of 0.73 J/m² where at most 0.45 was allowed, and 73% of signs right where 80% were needed", "least_change_taken_as_resolved": "0.8 J/m²"}}, "failed": {"a work of adhesion's change between two substrates": "an error in a change of 0.68 J/m², against a bar of 0.45 and 0.60 for predicting no change"}}, "known_limit": "The work to part is the strained film's, while the metal's surface energy is the unstrained one. The contact angle, the cap on the work of adhesion and any interface energy therefore mix the two, and may be biased where the strain changes the film's area by over 5%, as it does in this cell. The size of that bias wasn't calculated.", "warnings": ["The film is perfectly ordered, and none of its elements is let gather at a face. Its contact angle is only formal."], "work_of_adhesion_J_per_m2": 1.95, "work_to_part_J_per_m2": 1.95, "work_to_part_before_sides_relax_J_per_m2": 2.67, "work_to_part_by_PET_MAD_J_per_m2": 1.7, "contact_angle_degrees": 93, "metal_surface_energy_J_per_m2": 2.05, "ceramic_surface_energy_mean_of_both_faces_J_per_m2": 1.93, "first_layer_above_highest_ceramic_atom_angstrom": 1.71, "first_layer_to_nearest_ceramic_atom": {"Al–O": {"least_angstrom": 2.74, "mean_angstrom": 3.07}, "Al–Y": {"least_angstrom": 3.03, "mean_angstrom": 3.32}, "Al–Al": {"least_angstrom": 3.38, "mean_angstrom": 3.57}, "Ti–O": {"least_angstrom": 1.93, "mean_angstrom": 2.09}, "Ti–Y": {"least_angstrom": 3.19, "mean_angstrom": 3.38}, "Ti–Al": {"least_angstrom": 3.14, "mean_angstrom": 3.19}}, "in_the_top_angstrom_of_a_cell_of_the_bare_face": "4 O, 1 Y and 2 Al", "area_angstrom2": 76.1, "film_principal_strains": [0.0494, 0.0478], "angle_as_laid_between_film_shortest_in_plane_bond_and_face_shortest_repeat_degrees": 90.0, "k_mesh": [5, 2, 1], "electron_barrier_with_HSE06_edges_eV": 2.67, "ceramic_HSE06_gap_on_its_mesh_eV": 7.38, "barrier_range_over_the_middle_atoms_eV": 0.22, "barrier_definition": "The bulk's HSE06 conduction edge, lined up on the electrostatic potential at the slab's middle atoms, less the slab's r²SCAN+rVV10 Fermi level. The range is the span of those atoms' line-ups. That span is between single sites of a thin, relaxed slab, and isn't the mean's error. In 173 test designs the innermost atoms alone moved the mean by at most about 0.25 eV.", "bulk_HSE06_and_r2SCAN_edges_seconds_on_16_CPUs": 37, "crystals": ["YAlO₃ is indexed in Pnma, with a = 5.310 Å, b = 7.362 Å, c = 5.168 Å, as DFT relaxed it. It started from the Materials Project's entry mp-3792, which PET-MAD relaxed first.", "TiAl is indexed in P4/mmm, with a = 2.806 Å, c = 4.057 Å, as DFT relaxed it. It started from the Materials Project's entry mp-1953, which PET-MAD relaxed first."], "structure_relaxed_by_PET_MAD": {"cell_angstrom": [[0.0, 5.168, 0.0], [-14.724, 0.0, 0.0], [0.0, 0.0, 29.656]], "elements": ["O", "O", "O", "O", "Y", "Y", "O", "O", "Al", "Al", "Al", "Al", "O", "O", "Y", "Y", "O", "O", "O", "O", "O", "O", "O", "O", "Y", "Y", "O", "O", "Al", "Al", "Al", "Al", "O", "O", "Y", "Y", "O", "O", "O", "O", "O", "O", "O", "O", "Y", "Y", "O", "O", "Al", "Al", "Al", "Al", "O", "O", "Y", "Y", "O", "O", "O", "O", "O", "O", "O", "O", "Y", "Y", "O", "O", "Al", "Al", "Al", "Al", "O", "O", "Y", "Y", "O", "O", "O", "O", "Ti", "Ti", "Ti", "Ti", "Ti", "Al", "Al", "Al", "Al", "Al", "Ti", "Ti", "Ti", "Ti", "Ti", "Al", "Al", "Al", "Al", "Al", "Ti", "Ti", "Ti", "Ti", "Ti", "Al", "Al", "Al", "Al", "Al", "Ti", "Ti", "Ti", "Ti", "Ti", "Al", "Al", "Al", "Al", "Al"], "positions_angstrom": [[-7.246, 1.644, 5.5], [-14.608, 1.644, 5.5], [-3.8, 1.644, 5.5], [-11.162, 1.644, 5.5], [-1.842, 2.442, 6.146], [-9.204, 2.442, 6.146], [-5.522, 4.74, 6.19], [-12.885, 4.74, 6.19], [-14.622, 0.127, 6.499], [-7.26, 0.127, 6.499], [-3.785, 0.127, 6.499], [-11.147, 0.127, 6.499], [-1.841, 0.217, 6.425], [-9.203, 0.217, 6.425], [-5.522, 2.555, 6.552], [-12.885, 2.555, 6.552], [-3.39, 3.669, 7.439], [-10.752, 3.669, 7.439], [-0.292, 3.669, 7.439], [-7.655, 3.669, 7.439], [-4.002, 1.036, 8.054], [-11.364, 1.036, 8.054], [-7.042, 1.036, 8.054], [-14.404, 1.036, 8.054], [-1.841, 5.053, 8.748], [-9.203, 5.053, 8.748], [-5.522, 3.032, 8.93], [-12.884, 3.032, 8.93], [-14.692, 2.597, 9.038], [-7.33, 2.597, 9.038], [-3.714, 2.597, 9.038], [-11.076, 2.597, 9.038], [-1.841, 2.172, 9.087], [-9.203, 2.172, 9.087], [-5.522, 0.053, 9.427], [-12.884, 0.053, 9.427], [-0.323, 4.102, 10.169], [-7.685, 4.102, 10.169], [-3.358, 4.102, 10.169], [-10.72, 4.102, 10.169], [-7.069, 1.535, 10.702], [-14.403, 1.523, 10.684], [-4.003, 1.523, 10.685], [-11.337, 1.535, 10.703], [-1.84, 2.621, 11.39], [-9.202, 2.643, 11.383], [-5.545, 4.754, 11.69], [-12.86, 4.754, 11.69], [-0.016, -0.015, 11.739], [-7.394, -0.006, 11.769], [-3.665, -0.016, 11.739], [-11.011, -0.006, 11.769], [-1.84, 0.411, 11.877], [-9.202, 0.438, 11.91], [-5.535, 2.518, 12.032], [-12.871, 2.518, 12.032], [-3.389, 3.604, 12.763], [-10.69, 3.637, 12.865], [-0.291, 3.604, 12.763], [-7.713, 3.638, 12.866], [-4.008, 1.017, 13.386], [-11.281, 1.03, 13.45], [-7.123, 1.03, 13.45], [-14.396, 1.016, 13.386], [-1.84, 5.099, 14.152], [-9.202, 5.141, 14.192], [-5.544, 2.912, 14.3], [-12.856, 2.912, 14.3], [-0.072, 2.581, 14.304], [-7.412, 2.618, 14.421], [-3.606, 2.581, 14.303], [-10.99, 2.617, 14.42], [-1.839, 2.115, 14.368], [-9.201, 2.234, 14.69], [-5.503, 5.124, 14.693], [-12.901, 5.124, 14.693], [-0.225, 4.067, 15.315], [-7.574, 4.12, 15.59], [-3.454, 4.066, 15.316], [-10.828, 4.118, 15.593], [-3.419, 3.942, 17.217], [-6.41, 3.557, 17.33], [-9.2, 3.287, 16.968], [-11.992, 3.558, 17.33], [-14.977, 3.937, 17.215], [-1.839, 1.228, 17.45], [-4.722, 1.202, 17.414], [-7.619, 1.042, 17.368], [-10.782, 1.046, 17.367], [-13.676, 1.201, 17.417], [-3.295, 0.22, 19.659], [-6.235, 0.158, 19.574], [-9.199, 0.051, 19.418], [-12.159, 0.158, 19.574], [-15.103, 0.221, 19.658], [-1.835, 2.837, 19.539], [-4.768, 2.796, 19.563], [-7.773, 2.709, 19.533], [-10.622, 2.708, 19.533], [-13.626, 2.796, 19.564], [-3.308, 1.846, 21.848], [-6.252, 1.846, 21.848], [-9.197, 1.846, 21.848], [-12.142, 1.846, 21.848], [-15.087, 1.846, 21.848], [-1.835, 4.43, 21.848], [-4.78, 4.43, 21.848], [-7.725, 4.43, 21.848], [-10.67, 4.43, 21.848], [-13.614, 4.43, 21.848], [-3.308, 3.519, 24.156], [-6.252, 3.519, 24.156], [-9.197, 3.519, 24.156], [-12.142, 3.519, 24.156], [-15.087, 3.519, 24.156], [-1.835, 0.935, 24.156], [-4.78, 0.935, 24.156], [-7.725, 0.935, 24.156], [-10.67, 0.935, 24.156], [-13.614, 0.935, 24.156]]}, "structure_relaxed_by_DFT": {"cell_angstrom": [[0.0, 5.168, 0.0], [-14.724, 0.0, 0.0], [0.0, 0.0, 29.656]], "elements": ["O", "O", "O", "O", "Y", "Y", "O", "O", "Al", "Al", "Al", "Al", "O", "O", "Y", "Y", "O", "O", "O", "O", "O", "O", "O", "O", "Y", "Y", "O", "O", "Al", "Al", "Al", "Al", "O", "O", "Y", "Y", "O", "O", "O", "O", "O", "O", "O", "O", "Y", "Y", "O", "O", "Al", "Al", "Al", "Al", "O", "O", "Y", "Y", "O", "O", "O", "O", "O", "O", "O", "O", "Y", "Y", "O", "O", "Al", "Al", "Al", "Al", "O", "O", "Y", "Y", "O", "O", "O", "O", "Ti", "Ti", "Ti", "Ti", "Ti", "Al", "Al", "Al", "Al", "Al", "Ti", "Ti", "Ti", "Ti", "Ti", "Al", "Al", "Al", "Al", "Al", "Ti", "Ti", "Ti", "Ti", "Ti", "Al", "Al", "Al", "Al", "Al", "Ti", "Ti", "Ti", "Ti", "Ti", "Al", "Al", "Al", "Al", "Al"], "positions_angstrom": [[-7.246, 1.644, 5.5], [-14.608, 1.644, 5.5], [-3.8, 1.644, 5.5], [-11.162, 1.644, 5.5], [-1.842, 2.442, 6.146], [-9.204, 2.442, 6.146], [-5.522, 4.74, 6.19], [-12.885, 4.74, 6.19], [-14.622, 0.127, 6.499], [-7.26, 0.127, 6.499], [-3.785, 0.127, 6.499], [-11.147, 0.127, 6.499], [-1.841, 0.217, 6.425], [-9.203, 0.217, 6.425], [-5.522, 2.555, 6.552], [-12.885, 2.555, 6.552], [-3.39, 3.669, 7.439], [-10.752, 3.669, 7.439], [-0.292, 3.669, 7.439], [-7.655, 3.669, 7.439], [-4.002, 1.036, 8.054], [-11.364, 1.036, 8.054], [-7.042, 1.036, 8.054], [-14.404, 1.036, 8.054], [-1.841, 5.053, 8.748], [-9.203, 5.053, 8.748], [-5.522, 3.032, 8.93], [-12.884, 3.032, 8.93], [-14.692, 2.597, 9.038], [-7.33, 2.597, 9.038], [-3.714, 2.597, 9.038], [-11.076, 2.597, 9.038], [-1.841, 2.172, 9.087], [-9.203, 2.172, 9.087], [-5.522, 0.053, 9.427], [-12.884, 0.053, 9.427], [-0.323, 4.102, 10.169], [-7.685, 4.102, 10.169], [-3.358, 4.102, 10.169], [-10.72, 4.102, 10.169], [-7.067, 1.54, 10.67], [-14.4, 1.528, 10.661], [-4.006, 1.528, 10.661], [-11.339, 1.54, 10.67], [-1.841, 2.635, 11.425], [-9.203, 2.653, 11.403], [-5.546, 4.769, 11.662], [-12.86, 4.769, 11.662], [-0.015, 0.005, 11.74], [-7.391, 0.013, 11.764], [-3.667, 0.005, 11.74], [-11.015, 0.013, 11.764], [-1.841, 0.42, 11.861], [-9.203, 0.448, 11.876], [-5.539, 2.532, 12.025], [-12.867, 2.532, 12.024], [-3.419, 3.629, 12.734], [-10.704, 3.66, 12.832], [-0.262, 3.629, 12.734], [-7.702, 3.66, 12.832], [-4.02, 1.047, 13.354], [-11.303, 1.051, 13.39], [-7.103, 1.051, 13.391], [-14.385, 1.047, 13.354], [-1.84, 5.144, 14.195], [-9.203, 5.173, 14.195], [-5.556, 2.939, 14.28], [-12.85, 2.938, 14.279], [-0.064, 2.624, 14.259], [-7.425, 2.636, 14.368], [-3.618, 2.624, 14.26], [-10.982, 2.636, 14.368], [-1.841, 2.171, 14.259], [-9.203, 2.225, 14.537], [-5.512, 5.162, 14.68], [-12.894, 5.161, 14.68], [-0.204, 4.092, 15.292], [-7.583, 4.105, 15.557], [-3.477, 4.092, 15.292], [-10.823, 4.105, 15.556], [-3.375, 3.822, 17.203], [-6.428, 3.47, 17.229], [-9.201, 3.327, 17.023], [-11.974, 3.472, 17.23], [-15.026, 3.822, 17.203], [-1.838, 1.202, 17.391], [-4.733, 1.15, 17.367], [-7.653, 1.024, 17.332], [-10.748, 1.024, 17.334], [-13.666, 1.15, 17.368], [-3.296, 0.191, 19.602], [-6.247, 0.106, 19.5], [-9.2, 0.02, 19.388], [-12.153, 0.106, 19.501], [-15.104, 0.19, 19.602], [-1.838, 2.78, 19.504], [-4.795, 2.751, 19.507], [-7.768, 2.671, 19.494], [-10.632, 2.672, 19.494], [-13.605, 2.75, 19.507], [-3.31, 1.788, 21.778], [-6.255, 1.788, 21.778], [-9.2, 1.788, 21.778], [-12.145, 1.788, 21.778], [-15.09, 1.788, 21.778], [-1.838, 4.372, 21.778], [-4.782, 4.372, 21.778], [-7.727, 4.372, 21.778], [-10.672, 4.372, 21.778], [-13.617, 4.372, 21.778], [-3.31, 3.46, 24.085], [-6.255, 3.46, 24.085], [-9.2, 3.46, 24.085], [-12.145, 3.46, 24.085], [-15.09, 3.46, 24.085], [-1.838, 0.876, 24.085], [-4.782, 0.876, 24.085], [-7.727, 0.876, 24.085], [-10.672, 0.876, 24.085], [-13.617, 0.876, 24.085]]}, "notes_on_the_results": {"warnings": ["The ceramic's highest atom, from which the height is taken, is one O that stands 0.24 Å higher than the top of the bare face. It needn't have risen alone."]}, "run_times": ["search of a film's placings with PET-MAD (120 atoms): 89 s on 16 vCPUs (AMD EPYC).", "r²SCAN+rVV10 relaxation of a slab, 5 runs (40 to 120 atoms): 35 to 341 s each on 16 vCPUs (AMD EPYC).", "r²SCAN+rVV10 levels of a slab (120 atoms): 66 s on 16 vCPUs (Intel Xeon)."]}